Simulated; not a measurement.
{"formula": "KHg2AuBr8", "space_group": "P-1", "property": "Mössbauer parameters", "of": {"nucleus": "197Au"}, "method": {"name": "r²SCAN+rVV10", "program": "dft", "known_error": "Those of linear gold(I) were 11 to 38% too small, and those of square-planar gold(III) up to 1.9 mm/s off, most of all where the measured one is near zero."}, "notes": ["Spin–orbit coupling is left out, which can move the gradients at and beside Hg and Au. In our tests it moved some heavy elements' by next to nothing, and Bi's in Bi₂Se₃ by over half.", "Where the asymmetry is near 1, the signs and Vzz's axis say little.", "The remaining notes are on the crystal's structure and ground state.", "In our tests on compounds of Rh, Ir, Pd, Pt or Au with oxygen or a halogen, the gap in r²SCAN+rVV10 was typically 30 to 50% narrower than HSE06's, which may itself be too wide."], "caution": "The crystal's structure or ground state is in some doubt; see the notes after the results.", "values": {"sites": {"Au": {"isomer_shift_mm_per_s": null, "quadrupole_splitting_mm_per_s": -0.61, "Vzz_1e21_V_per_m2": -5.19, "asymmetry": 0.85, "Vzz_axis": "at 85° to its shortest bond (to Br)"}}}, "structure": {"cell": {"a": 6.696, "b": 7.631, "c": 8.588, "alpha": 86.08, "beta": 65.03, "gamma": 87.94}, "sites": [["K", "1a", 0, 0, 0], ["Hg", "2i", 0.486, 0.5226, 0.264], ["Au", "1b", 0, 0, 0.5], ["Br", "2i", 0.2344, 0.8628, 0.6304], ["Br", "2i", 0.2844, 0.9083, 0.2234], ["Br", "2i", 0.2261, 0.3795, 0.5348], ["Br", "2i", 0.2378, 0.3797, 1.023]], "relaxed_in": "r²SCAN+rVV10", "starting_structure": "a calculated one from the Alexandria database"}, "ground_state": {"method": "r²SCAN+rVV10", "program": "dft", "energy_above_hull_meV_per_atom": 55, "magnetic_order": "none"}, "notes_on_the_results": {"notes": ["The parameters are for atoms at rest. Velocities are for the γ ray of 77.3 keV. The splitting has the sign of eQVzz, for the ground level's tabulated quadrupole moment Q of +547 mb (Stone, IAEA, INDC(NDS)-0833, 2021).", "At Au the isomer shift comes out as +0.12 mm/s.", "By Löwdin's projections in the DFT code, Au's d orbitals hold 9.36 electrons, and dxy + dx²−y² − (dxz + dyz)/2 − dz² is −0.52, with z along the axis of Vzz. These counts move charge from anions to cations, so they compare only between sites with like neighbours, and to about 0.03 electron. A positive imbalance makes Vzz more positive, but uneven p orbitals, which aren't counted, often outweigh it.", "The isomer shift is against a source in Pt, from the density at the nucleus by a straight line that is fitted to the measured shifts of 12 sites. It misses those by nearly a fifth of their range, so the shift isn't given as a value.", "The remaining notes are on the crystal's structure and ground state.", "The crystal's relaxation moved far from the starting structure."]}, "run_times": {"this_property": ["r²SCAN+rVV10 single point with electric field gradients (12 atoms, 120 k-points): 72 s on 4 vCPUs (Intel Xeon).", "r²SCAN+rVV10 single point (12 atoms, 120 k-points): 22 s on 16 vCPUs (Intel Xeon).", "Together these used 11 vCPU-minutes."]}}